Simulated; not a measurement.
{"property": "core-level binding energies and their shifts (XPS)", "surface": "bare C54-TiSi₂(001)", "species": "Pt(MeCp)Me3 (trimethyl(methylcyclopentadienyl)platinum), after a reaction on the surface. It is split into C3H9Pt (bonded to the surface's Si and Ti) and C6H7 (bonded to the surface's Ti). Within the adsorbate 5 Pt–C bonds opened.", "structure_from": "r²SCAN+rVV10 in our DFT code relaxed it, after a search with a learned potential. That search was for the whole adsorbate and met this product on the way, so other products may lie lower, and the barrier to it wasn't calculated. In that functional it lies at -5.06 eV from the clean slab and the free adsorbate.", "series": ["Core levels of the products of the adsorption of Pt(MeCp)Me3 on bare silicides and aluminides, changing the compound"], "slab": "The slab was cut from the bulk crystal, with 4 atomic layers. The lowest 2 are held at the bulk's places. Here its cell has 32 Ti, 64 Si, Pt, 9 C and 16 H in all, on 1.57 nm², which makes 0.64 of the added species per nm². This four-layer slab takes a slight (2×1) distortion, which is calculated and not a measured one. The clean face is metastable, as a rearranged form of a slab of 96 atoms lies about 1.1 eV lower in r²SCAN+rVV10.", "definition": "A binding energy is the energy that takes one electron out of that atom's core shell, with the other electrons relaxed and the nuclei held, as in the main line of an X-ray photoelectron spectrum (XPS). It counts from the Fermi level. For a shift from a gas, the clean face's work function is added. A shift is this line less the other, so that a positive one is a higher binding energy. Its initial-state part is the change in the depth of the shell's Kohn–Sham level without a hole, and its final-state part is the rest, which is negative where the hole is better screened. Satellites, multiplets and vibrations are left out.", "method": "Plane-wave PAW DFT in VASP 6.6.1, in r²SCAN, RPBE and PBEsol, all on that one structure, with a cutoff of 450 eV, real-space projectors, Gaussian smearing of 0.15 eV, a Γ-centred 3×3 mesh, and the Coulomb kernel cut off across the vacuum. The PAW files are Ti_sv, Si_GW, Pt, C and H. Each energy is the difference of two self-consistent total energies, with and without the hole (ΔSCF). The hole is spherical and has no spin, and the rest of the core is frozen. The runs have no spin. The electron goes to the Fermi level. Our own classical correction, for a charge and its mirror image with the calculated dipole, takes out the repulsion of the hole's periodic images. Charges are Bader's, from critic2, and count the hole's own. They're only a rough guide to a shift, since a hole makes its atom's basin swell, and the border between two atoms of one element moves easily. So a species' gain of Bader electrons overstates what the hole draws from the slab, most of all where its atom is bonded to the surface. A bond here is a distance within about 0.4 Å of the sum of two covalent radii.", "scale": "The calculation gives only differences, so each functional is made to match one measured line of each element, which no shift depends on: Pt 4f7/2 at 71.07 eV from the Fermi level in platinum (as given by NIST Technical Note 1289); C 1s at 290.84 eV in CH4 gas (as given by Wang and Chong, 2025); Ti 2p3/2 at 453.8 eV from the Fermi level in titanium (as given by the X-Ray Data Booklet); Si 2p3/2 at 107.1 eV in SiH4 gas (our estimate from the 107.3 eV that Ozaki et al., 2016 give for Si 2p, which we take for the doublet's centre).", "known_errors": "Our lab check was on faces of metals, clean and with atoms or small molecules. r²SCAN missed 19 measured shifts of the substrate's own top atoms by 0.07 eV on average, or 20% of their mean size (RPBE by 0.06 eV and PBEsol by 0.06 eV), and by 0.1 at most, and had the right sign in 15 of the 15 of 0.2 eV or more. It missed 34 binding energies by 0.20 eV on average, or 0.05% (RPBE by 0.26 eV and PBEsol by 0.27 eV), and by 0.7 at most. In a change of those from one species or surface to another it missed by 0.29 eV, or 23% of the changes' mean size. That met our own marks. It had no case like this one, with such a species on this sort of substrate, so these values' errors may be larger. A transition metal's own line in a compound is less sure: r²SCAN missed 6 measured shifts of Ti, Cr, Fe and Co between gases by 0.45 eV on average, or 18% (HSE06 by 0.30 eV). The scale of Pt and Ti is set in a metallic crystal, and carries over to other materials less well. On such scales r²SCAN's binding energies of gases were off from measurements by -0.1 to +0.1 eV for Sn, -1.2 to -0.3 eV for Ti, -1.1 to -0.3 eV for Cr, +0.3 to +0.4 eV for Fe and +0.2 to +0.9 eV for Co (at most 0.3%), and no other element was tested. A distance between such a line and another element's has that error too, and shifts between like compounds should be surer. On the molecules by which we chose the PAW files, r²SCAN's shifts differed on average from those of all-electron PySCF, whose whole core relaxes, by 0.03 eV for Pt (2%; 3 molecules; 0.05 eV in the final-state part alone), 0.05 eV for C (1%; 10 molecules; 0.03 eV in the final-state part alone), 0.09 eV for Ti (3%; 3 molecules; 0.10 eV in the final-state part alone) and 0.18 eV for Si (7%; 6 molecules; 0.11 eV in the final-state part alone). In tests on Al, Cu or Ru, a line moved by 0.02 eV on average and 0.07 at most with the holes twice as far apart, at the same coverage (6 holes, in PBEsol); by 0.01 eV on average and 0.02 at most with a finer k-mesh (6 holes, in PBEsol); by 0.04 eV on average and 0.14 at most with a cutoff of 600 eV and exact projectors (6 holes, in r²SCAN). At the top of a tall species the holes' distance moved one by 0.11 eV. No thicker slab of a metal was tested. No shift of a surface species from a free molecule was checked against measurements, and such a one also has the error of the face's vacuum level. The lines are for this coverage, and include the field of the species in the other cells. In three PBEsol tests outside metals, a quarter of the coverage moved a line by 0.14 to 0.37 eV, or 14 to 27% of the species' change to the vacuum level. A line also depends on its structure: bonds 0.02 Å shorter moved one molecule's Hf 4f by 0.22 eV.", "substrate": {"about": "Its own lines are of a hole in a supercell of 108 atoms of the bulk crystal, at the slab's calculated lattice. The scales' crystals have lattices of their own, so even a pure metal's line can differ a little from the one that sets its scale.", "binding_energy_eV": {"Ti 2p3/2": {"r²SCAN": 453.35, "RPBE": 453.39, "PBEsol": 453.36}, "Si 2p3/2": {"r²SCAN": 98.97, "RPBE": 99.08, "PBEsol": 99.16}}, "clean_face's_work_function_eV": {"r²SCAN": 3.76, "RPBE": 3.66, "PBEsol": 3.84}, "work_function_with_the_species_in_r²SCAN_eV": 3.51}, "lines": [{"line": "Pt 4f7/2", "atom": "Pt1", "which_is": "Pt in C3H9Pt, bonded to 3 C, and to 2 Si and Ti of the surface", "atoms_like_it_with_itself": 1, "bond_lengths_ang": {"C": [2.13, 2.13, 2.15], "surface Si": [2.35, 2.47], "surface Ti": [2.94]}, "height_over_the_clean_face's_outermost_heavy_atom_ang": 1.8, "binding_energy_eV": {"r²SCAN": 73.09, "RPBE": 72.87, "PBEsol": 72.77}, "shifts": [{"from": "free Pt(MeCp)Me3's Pt bonded to 8 C", "eV": {"r²SCAN": -2.15, "RPBE": -2.19, "PBEsol": -2.09}, "initial-state_part_in_r²SCAN_eV": 0.53, "final-state_part_in_r²SCAN_eV": -2.68}], "in_r²SCAN": {"bader_charge_without_and_with_the_hole_e": [-0.48, -0.37], "species'_gain_of_bader_electrons_with_the_hole": 0.76, "correction_for_the_hole's_images_already_included_eV": 0.0}}, {"line": "C 1s", "atom": "C2", "which_is": "C in C3H9Pt, bonded to 3 H and Pt, and to Ti of the surface", "atoms_like_it_with_itself": 2, "bond_lengths_ang": {"H": [1.09, 1.09, 1.13], "Pt": [2.13], "surface Ti": [2.34]}, "height_over_the_clean_face's_outermost_heavy_atom_ang": 2.3, "binding_energy_eV": {"r²SCAN": 284.37, "RPBE": 284.37, "PBEsol": 284.42}, "shifts": [{"from": "free Pt(MeCp)Me3's C bonded to 3 H and Pt", "eV": {"r²SCAN": -1.15, "RPBE": -1.23, "PBEsol": -1.12}, "initial-state_part_in_r²SCAN_eV": 1.03, "final-state_part_in_r²SCAN_eV": -2.18}], "in_r²SCAN": {"bader_charge_without_and_with_the_hole_e": [-0.34, -1.13], "species'_gain_of_bader_electrons_with_the_hole": 0.6, "range_of_the_like_atoms'_initial-state_shifts_from_this_one_eV": [0.0, 0.17], "correction_for_the_hole's_images_already_included_eV": -0.01}}, {"line": "C 1s", "atom": "C3", "which_is": "C in C6H7, bonded to H and 2 C, and to Ti of the surface", "atoms_like_it_with_itself": 4, "bond_lengths_ang": {"H": [1.08], "C": [1.41, 1.41], "surface Ti": [2.4]}, "height_over_the_clean_face's_outermost_heavy_atom_ang": 2.5, "binding_energy_eV": {"r²SCAN": 284.41, "RPBE": 284.39, "PBEsol": 284.49}, "shifts": [{"from": "free Pt(MeCp)Me3's C bonded to H, 2 C and Pt (the mean of 2 such atoms, at 290.23 eV in r²SCAN, which lie from 290.20 to 290.27)", "eV": {"r²SCAN": -2.06, "RPBE": -2.11, "PBEsol": -2.01}, "initial-state_part_in_r²SCAN_eV": 0.02, "final-state_part_in_r²SCAN_eV": -2.08}], "in_r²SCAN": {"bader_charge_without_and_with_the_hole_e": [-0.18, -1.28], "species'_gain_of_bader_electrons_with_the_hole": 0.67, "range_of_the_like_atoms'_initial-state_shifts_from_this_one_eV": [-0.06, 0.07], "correction_for_the_hole's_images_already_included_eV": -0.01}}, {"line": "C 1s", "atom": "C4", "which_is": "C in C6H7, bonded to 3 C, and to Ti of the surface", "atoms_like_it_with_itself": 1, "bond_lengths_ang": {"C": [1.42, 1.42, 1.49], "surface Ti": [2.51]}, "height_over_the_clean_face's_outermost_heavy_atom_ang": 2.7, "binding_energy_eV": {"r²SCAN": 284.68, "RPBE": 284.65, "PBEsol": 284.79}, "shifts": [{"from": "free Pt(MeCp)Me3's C bonded to 3 C and Pt", "eV": {"r²SCAN": -2.09, "RPBE": -2.14, "PBEsol": -2.05}, "initial-state_part_in_r²SCAN_eV": -0.02, "final-state_part_in_r²SCAN_eV": -2.07}], "in_r²SCAN": {"bader_charge_without_and_with_the_hole_e": [-0.16, -1.25], "species'_gain_of_bader_electrons_with_the_hole": 0.66, "correction_for_the_hole's_images_already_included_eV": -0.01}}, {"line": "C 1s", "atom": "C5", "which_is": "C in C3H9Pt, bonded to 3 H and Pt", "atoms_like_it_with_itself": 1, "bond_lengths_ang": {"H": [1.09, 1.09, 1.09], "Pt": [2.13]}, "height_over_the_clean_face's_outermost_heavy_atom_ang": 3.5, "binding_energy_eV": {"r²SCAN": 283.73, "RPBE": 283.79, "PBEsol": 283.84}, "shifts": [{"from": "free Pt(MeCp)Me3's C bonded to 3 H and Pt", "eV": {"r²SCAN": -1.78, "RPBE": -1.81, "PBEsol": -1.7}, "initial-state_part_in_r²SCAN_eV": 0.19, "final-state_part_in_r²SCAN_eV": -1.97}], "in_r²SCAN": {"bader_charge_without_and_with_the_hole_e": [-0.2, -1.07], "species'_gain_of_bader_electrons_with_the_hole": 0.75, "correction_for_the_hole's_images_already_included_eV": -0.04}}, {"line": "C 1s", "atom": "C6", "which_is": "C in C6H7, bonded to 3 H and C", "atoms_like_it_with_itself": 1, "bond_lengths_ang": {"H": [1.09, 1.09, 1.09], "C": [1.49]}, "height_over_the_clean_face's_outermost_heavy_atom_ang": 3.1, "binding_energy_eV": {"r²SCAN": 285.27, "RPBE": 285.24, "PBEsol": 285.2}, "shifts": [{"from": "free Pt(MeCp)Me3's C bonded to 3 H and C", "eV": {"r²SCAN": -1.77, "RPBE": -1.83, "PBEsol": -1.76}, "initial-state_part_in_r²SCAN_eV": 0.19, "final-state_part_in_r²SCAN_eV": -1.96}], "in_r²SCAN": {"bader_charge_without_and_with_the_hole_e": [0.0, -1.13], "species'_gain_of_bader_electrons_with_the_hole": 0.5, "correction_for_the_hole's_images_already_included_eV": -0.04}}, {"line": "Ti 2p3/2", "atom": "Ti7", "which_is": "surface Ti bonded to 8 Si, and to 5 C of the species", "atoms_like_it_with_itself": 1, "bond_lengths_ang": {"Si": "2.72 to 2.96", "species C": [2.4, 2.42, 2.43, 2.47, 2.51]}, "height_over_the_clean_face's_outermost_heavy_atom_ang": 0.5, "binding_energy_eV": {"r²SCAN": 454.25, "RPBE": 454.25, "PBEsol": 454.24}, "shifts": [{"from": "the substrate's own line", "eV": {"r²SCAN": 0.9, "RPBE": 0.86, "PBEsol": 0.88}, "initial-state_part_in_r²SCAN_eV": 1.27, "final-state_part_in_r²SCAN_eV": -0.37}], "in_r²SCAN": {"bader_charge_without_and_with_the_hole_e": [1.37, 0.98], "correction_for_the_hole's_images_already_included_eV": 0.0}}, {"line": "Si 2p3/2", "atom": "Si8", "which_is": "surface Si bonded to 2 Si and 4 Ti, and to Pt of the species", "atoms_like_it_with_itself": 2, "bond_lengths_ang": {"Si": [2.48, 2.6], "Ti": [2.55, 2.66, 2.8, 2.87], "species Pt": [2.47]}, "height_over_the_clean_face's_outermost_heavy_atom_ang": 0.0, "binding_energy_eV": {"r²SCAN": 99.27, "RPBE": 99.37, "PBEsol": 99.47}, "shifts": [{"from": "the substrate's own line", "eV": {"r²SCAN": 0.3, "RPBE": 0.29, "PBEsol": 0.31}, "initial-state_part_in_r²SCAN_eV": 0.39, "final-state_part_in_r²SCAN_eV": -0.09}], "in_r²SCAN": {"bader_charge_without_and_with_the_hole_e": [-0.23, -0.89], "range_of_the_like_atoms'_initial-state_shifts_from_this_one_eV": [0.0, 0.26], "correction_for_the_hole's_images_already_included_eV": 0.0}}, {"line": "Ti 2p3/2", "atom": "Ti9", "which_is": "surface Ti bonded to H and 8 Si, and to C and Pt of the species", "atoms_like_it_with_itself": 1, "bond_lengths_ang": {"H": [2.0], "Si": "2.56 to 2.96", "species C": [2.34], "species Pt": [2.94]}, "height_over_the_clean_face's_outermost_heavy_atom_ang": 0.0, "binding_energy_eV": {"r²SCAN": 453.95, "RPBE": 453.95, "PBEsol": 453.92}, "shifts": [{"from": "the substrate's own line", "eV": {"r²SCAN": 0.59, "RPBE": 0.55, "PBEsol": 0.56}, "initial-state_part_in_r²SCAN_eV": 0.94, "final-state_part_in_r²SCAN_eV": -0.35}], "in_r²SCAN": {"bader_charge_without_and_with_the_hole_e": [1.32, 0.91], "correction_for_the_hole's_images_already_included_eV": 0.0}}, {"line": "Ti 2p3/2", "atom": "Ti10", "which_is": "surface Ti bonded to H and 8 Si, and to C of the species", "atoms_like_it_with_itself": 1, "bond_lengths_ang": {"H": [2.08], "Si": "2.57 to 2.98", "species C": [2.25]}, "height_over_the_clean_face's_outermost_heavy_atom_ang": 0.0, "binding_energy_eV": {"r²SCAN": 454.09, "RPBE": 454.08, "PBEsol": 454.05}, "shifts": [{"from": "the substrate's own line", "eV": {"r²SCAN": 0.74, "RPBE": 0.68, "PBEsol": 0.69}, "initial-state_part_in_r²SCAN_eV": 1.09, "final-state_part_in_r²SCAN_eV": -0.35}], "in_r²SCAN": {"bader_charge_without_and_with_the_hole_e": [1.32, 0.91], "correction_for_the_hole's_images_already_included_eV": 0.0}}], "agreement_of_the_functionals": {"shifts_whose_sign_they_agree_on": 10, "shifts_whose_sign_they_disagree_on": 0, "their_mean_span": "0.07 eV, or 5% of the shifts' mean size"}, "clean_face's_top_atoms'_binding_energies_in_r²SCAN_eV": ["Si bonded to 2 Si and 4 Ti, 0.1 Å deep: 99.04", "Ti bonded to 8 Si, 0.1 Å deep: 453.74", "Ti bonded to 10 Si, 2.2 Å deep: 453.35", "Ti bonded to 10 Si, 2.1 Å deep: 453.68", "Si bonded to 2 Si and 5 Ti, 2.2 Å deep: 99.11"], "structure": {"about": "In Å, with z along the outward normal. The atoms with lines are numbered, and the rest of the species and the slab's nearest atoms follow.", "cell_ang": [[12.547, 0.0, 0.0], [-1.763, 12.492, 0.0], [0.0, 0.0, 21.0]], "atoms": ["Pt1 0.00 0.00 0.00", "C2 -0.46 -2.00 0.56", "C3 -3.89 -0.29 0.77", "C4 -4.24 1.98 0.94", "C5 1.23 -0.16 1.73", "C6 -4.00 3.39 1.36", "Ti7 -4.32 0.85 -1.30", "Si8 -1.65 0.21 -1.82", "Ti9 -0.64 -2.26 -1.76", "Ti10 0.26 2.36 -1.77", "C -3.25 0.97 0.88", "C -5.50 1.34 0.81", "C -5.28 -0.06 0.73", "H -2.19 1.13 1.00", "H -4.82 4.05 1.08", "H -3.08 3.79 0.93", "H -3.90 3.43 2.45", "H -6.46 1.83 0.87", "H -6.05 -0.82 0.73", "H -3.40 -1.25 0.78", "H 2.00 0.61 1.71", "H 1.70 -1.14 1.78", "H 0.63 -0.02 2.63", "C 0.20 2.08 0.47", "H 0.10 2.15 1.55", "H -0.58 2.79 0.09", "H 1.20 2.52 0.27", "H -1.30 -2.59 0.10", "H 0.41 -2.66 0.67", "H -0.86 -1.84 1.56", "Si 1.39 -0.11 -1.89", "Si -1.12 -0.98 -3.93", "Ti -1.97 1.60 -3.94", "Si 0.71 1.07 -3.95", "Si -0.20 3.68 -3.96", "Si -3.38 -1.74 -1.86", "Si -0.18 -3.59 -3.96", "Si 0.19 -4.78 -1.86", "Si -0.59 4.89 -1.86", "Si -6.87 1.60 -1.92", "Si -5.91 -1.48 -1.92", "Si -2.64 2.97 -1.89", "Si -2.36 -4.46 -1.88", "Si 1.95 4.64 -1.89", "Si -4.68 2.13 -3.85", "Si -5.18 3.61 -1.76", "Si -3.78 -0.44 -3.92", "Si 2.25 -2.88 -1.89", "Si 3.17 1.72 -1.86", "Ti 2.52 3.16 -3.91", "Ti 1.62 -1.53 -3.95", "Ti -2.89 -3.08 -3.98", "Ti -3.27 5.51 -1.85", "Ti -6.49 0.04 -3.92"]}, "run_times": ["the ground state of a slab in VASP, in PBEsol and then RPBE and then r²SCAN (122 atoms): 2,739 s on 16 vCPUs (AMD EPYC).", "a core hole of a slab in VASP, in PBEsol and then RPBE and then r²SCAN, 10 runs (122 atoms): 3,019 to 6,405 s each on 16 vCPUs (AMD EPYC, Intel Xeon)."]}